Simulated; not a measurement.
{"formula": "CaBe2As2", "space_group": "P-3m1", "property": "surface energy and band edges", "of": {"face": "(1 0 -1 1)", "termination": "Be, with As at 0.71 Å beneath it as cut"}, "method": {"name": "r²SCAN on a slab, with HSE06 for the band edges that are marked so", "program": "dft", "known_error": "In our tests on ten faces, ionisation energies were on average 0.4 eV off in HSE06 and 0.8 in r²SCAN, and up to 1.1 and 1.7 too low (MgO), and seven faces' affinities 0.3 and 0.4 eV off on average, and up to 0.9 and 1.2; the surface energy is untested."}, "notes": ["The cut breaks 6.8 Be–As (2.33 Å) and 6.8 Ca–As (2.94 Å) bonds per nm², for the two new faces together.", "The slab is bare and stoichiometric. A learned potential (PET-OMat) chose its cut and starting positions, from which r²SCAN relaxed it, with its middle held. A reconstruction may have been missed."], "structure": {"cell": {"a": 3.873, "c": 6.788}, "sites": [["Ca", "1a", 0, 0, 0], ["Be", "2d", "1/3", "2/3", 0.3766], ["As", "2d", "1/3", "2/3", 0.7193]], "relaxed_in": "r²SCAN", "starting_structure": "a calculated one from the Materials Project", "slab": {"atoms": 35, "thickness_A": 21.0, "surface_cell": {"a": 3.87, "b": 7.82, "gamma": 75.7}}}, "values": {"surface_energy_J_per_m2": 0.47, "ionisation_energy_eV": 3.73, "electron_affinity_eV": 2.76, "ionisation_energy_hse06_eV": 3.88, "electron_affinity_hse06_eV": 2.62, "gap_at_face_eV": 0.97, "tensile_surface_stress_averaged_over_directions_N_per_m": 0.6, "outer_atoms_move_out_from_slab_middle_A": {"Be": -0.56}}, "ground_state": {"method": "r²SCAN", "program": "dft", "energy_above_hull_meV_per_atom": 0, "magnetic_order": "none"}, "notes_on_the_results": {"notes": ["The remaining notes are on the crystal's structure and ground state.", "At its size, the gap in r²SCAN is typically 20 to 40% too narrow, by our tests, and can be under half the real one."]}, "run_times": {"this_property": ["The learned potential PET-OMat, first guess at the structure, which DFT may not use (5 atoms): 8 s on 4 vCPUs (Intel Xeon).", "The learned potential PET-OMat, screening and relaxations of candidate slabs, 3 runs (at most 128 atoms): from 16 s (1 face) to 2.0 min (12 faces) on 16 vCPUs, summing to 2.9 min.", "r²SCAN relaxation in a fixed cell, 3 runs (cell with vacuum): from 9 s (10 atoms, 36 k-points, 4 steps) to 37 s (25 atoms, 18 k-points, 4 steps) on 4 vCPUs (AMD EPYC), summing to 58 s.", "r²SCAN relaxation in a fixed cell, 3 runs (18 k-points, cell with vacuum): from 18 s (30 atoms, 5 steps) to 22 s (45 atoms, 3 steps) on 16 vCPUs (AMD EPYC), summing to 59 s.", "r²SCAN single point, 9 runs: from 4 s (10 atoms, 25 k-points, cell with vacuum) to 83 s (25 atoms, 32 k-points, cell with vacuum) on 4 vCPUs, summing to 2.8 min.", "r²SCAN single point, 3 runs (cell with vacuum): from 14 s (30 atoms, 24 k-points) to 26 s (35 atoms, 32 k-points) on 16 vCPUs (AMD EPYC), summing to 64 s.", "r²SCAN single point with band energies, 2 runs (cell with vacuum): 47 s (35 atoms, 32 k-points, bands at 32 k-points) and 60 s (45 atoms, 24 k-points, bands at 21 k-points) on 16 vCPUs (AMD EPYC).", "r²SCAN single point with band energies, 3 runs: from 4 s (5 atoms, 196 k-points, bands at 1 k-point) to 14 s (15 atoms, 64 k-points, bands at 16 k-points, cell with vacuum) on 4 vCPUs (AMD EPYC), summing to 22 s.", "HSE06 single point with band energies (5 atoms, 196 k-points, bands at 1 k-point): 15 s on 16 vCPUs (Intel Xeon).", "HSE06 single point, 3 runs (cell with vacuum): from 10 s (10 atoms, 25 k-points) to 58 s (30 atoms, 10 k-points) on 16 vCPUs (AMD EPYC), summing to 1.8 min.", "Together these used 2.6 vCPU-hours.", "These runs were for 3 cuts of its faces together."]}}